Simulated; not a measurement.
{"material": "amorphous SiO₂/largely crystalline HfO₂ with an oxide layer of 75% Be and 25% Ga", "family": "dipole layers between amorphous silica and largely crystalline hafnia", "design": {"dopant": "Ga", "codopant": "Be", "share": 75}, "added_cations_1e14_per_cm2": {"Be": 5.44, "Ga": 1.81}, "method": "Learned potentials made this structure. NEP89 quenched the two films, and PET-MAD relaxed them, and then, with every mass set to 25 u, melted the middle of the stack at 5000 K, held it at 3200 K for 4.5 ps, cooled it to 1400 K in 9 ps and then to 100 K, and relaxed it. r²SCAN at 500 eV (PAW, Γ point, dipole correction) then relaxed it for up to 12 steps, towards 0.12 eV/Å. Atoms tagged 0 stayed where the potentials put them, and those tagged 2 moved as one body. The undoped stacks' and crystalline oxides' values were calculated beforehand in the DFT code, with the same PAW files. A threshold shift is the vacuum step of a blank, which is the same stack with a layer of HfO₂, less this stack's.", "check_against_measurements": "This method missed its check: for six elements, differences between mean shifts were 0.32 V off, where 0.25 was allowed and predicting no change gives 0.44. That supports a large change's direction, and not its size. The other quantities are unchecked. No measured shift was compared for Be. No measured shift was compared for Ga.", "limits": "There is no silicon channel, gate metal or fixed charge, and the layer was put at the interface by hand. The potentials have no explicit long-range electrostatics. PET-MAD's energies favour large dipoles more than r²SCAN's do, so it probably exaggerates differences between layers. The slab's free faces can set its gap. The melt's height is fixed by an assumed volume for each oxide, which the added thickness mostly repeats.", "note": "This is one small glass. Its step scatters from glass to glass by 0.6 to 1.2 V, depending on the layer, so only the mean of many is a prediction. A state's shares are as the DFT code divides it among the atoms, and another division would give other shares.", "zero_of_the_shifts": "The blank only adds HfO₂ to HfO₂, which should shift nothing, yet its vacuum step lies 0.26 ± 0.05 V from that of the stack with no layer, for an unknown cause. So the zero of these shifts is unsure by about that much, and those from the blank were mostly more negative than the measured ones.", "threshold_shift_of_all_cells_V": {"mean": 0.144, "standard_error": 0.078, "cells": 127, "mean_from_the_stack_with_no_layer": 0.412}, "r2SCAN": {"vacuum_step_hafnia_less_silica_eV": -3.065, "slab_gap_eV": 2.955, "highest_filled_state_shares": {"Si": 0.04, "O": 0.94, "Hf": 0.0, "Be": 0.02, "Ga": 0.0}, "lowest_empty_state_shares": {"Si": 0.0, "O": 0.39, "Hf": 0.61, "Be": 0.0, "Ga": 0.0}, "threshold_shift_V": 0.983, "largest_force_left_eV_per_angstrom": 0.103, "dopants": {"Be": {"effective_coordination_number": 3.6, "oxygen_bond_angstrom": 1.616, "share_of_its_oxygens_on_Si": 0.44, "share_of_its_oxygens_on_Hf": 0.56}, "Ga": {"effective_coordination_number": 3.74, "oxygen_bond_angstrom": 1.849, "share_of_its_oxygens_on_Si": 0.62, "share_of_its_oxygens_on_Hf": 0.38}}, "Si_O_Si_bridges": 42, "oxygens_on_one_Si": 12, "O_O_bonds": 0}, "structure_from_the_learned_potentials": {"cell_angstrom": [10.5, 10.5, 28.0], "elements": "Si Si Si O O Si O Si O O O O O Si O Si O Si O O O Si O O Si O O O O O Si Si Si O Si Si O Si O O O O Si O Si O O O O O Si Si O O O Si Si O O O Si O O Si O O O O O O O O Hf O O O Hf O O O O O O O O O O O Hf Hf O O O O Hf O Hf Hf Hf Hf Hf O O O O Hf O Hf O Hf Hf O O O O Hf O O Hf O Hf Hf Hf O O Hf Hf O Hf Hf O O O O Hf O O O O O O O O O Be O O Be O Be Ga Be O Be O Be O O O Ga O", "tags": "10000010011110101010001000001111110011000001101000111111111011110110100012221221221222211111122111212121121212221121112221122111221221211122122111111111111111111", "positions_angstrom": [[4.534, 5.436, 12.133], [4.351, 6.326, 8.91], [2.448, 8.462, 8.062], [2.838, 4.144, 6.221], [7.627, 9.33, 5.364], [5.653, 1.527, 7.811], [5.237, 0.691, 9.102], [7.677, 0.293, 6.058], [6.146, 0.677, 6.492], [0.661, 4.31, 12.704], [9.314, 6.281, 12.4], [4.357, 6.088, 10.582], [10.46, 9.867, 16.931], [7.079, 5.138, 6.164], [9.672, 1.571, 12.63], [1.261, 4.443, 6.471], [1.918, 3.724, 10.39], [0.442, 7.311, 6.412], [4.639, 9.114, 10.647], [1.574, 8.473, 6.678], [0.241, 3.421, 5.67], [9.214, 2.897, 5.986], [8.988, 8.791, 13.655], [8.537, 1.519, 5.327], [8.112, 7.9, 5.994], [5.745, 7.101, 8.752], [7.882, 7.853, 7.615], [10.353, 6.924, 7.863], [9.907, 4.362, 10.405], [0.64, 0.182, 11.162], [0.223, 7.456, 9.412], [9.613, 0.698, 11.213], [9.668, 4.733, 11.96], [1.091, 6.196, 10.036], [7.291, 6.694, 8.604], [4.309, 4.074, 6.9], [4.578, 6.84, 12.945], [10.15, 1.322, 14.144], [3.362, 9.729, 8.409], [4.557, 2.524, 7.212], [8.149, 4.062, 5.602], [8.451, 0.153, 7.476], [8.473, 1.536, 8.344], [9.604, 8.003, 10.37], [4.084, 10.288, 9.728], [7.405, 5.312, 7.756], [1.383, 8.562, 9.26], [3.285, 7.091, 7.976], [7.002, 2.208, 8.414], [9.685, 7.836, 5.559], [7.824, 9.351, 12.74], [7.074, 3.83, 13.315], [7.758, 6.356, 10.077], [3.306, 4.456, 12.471], [2.986, 1.239, 15.114], [2.103, 0.561, 11.803], [6.96, 1.097, 14.531], [9.179, 1.381, 9.813], [2.654, 10.097, 12.93], [4.376, 4.826, 8.334], [2.033, 3.607, 11.985], [8.418, 3.863, 12.423], [2.033, 2.086, 12.45], [0.826, 4.659, 9.645], [0.984, 4.418, 8.091], [3.1, 0.741, 10.551], [6.815, 10.215, 13.694], [9.368, 2.627, 7.584], [8.369, 10.226, 11.511], [7.318, 6.586, 5.429], [1.026, 5.926, 5.834], [5.529, 4.662, 5.974], [1.155, 9.82, 18.601], [3.692, 6.405, 20.85], [6.179, 1.159, 22.609], [3.692, 9.904, 20.852], [6.15, 3.005, 18.478], [6.222, 6.405, 20.652], [0.975, 6.401, 20.674], [7.52, 4.32, 14.801], [6.178, 4.656, 22.607], [3.38, 1.151, 22.67], [5.194, 1.104, 18.814], [8.619, 8.153, 22.673], [0.934, 4.652, 22.63], [6.179, 8.162, 22.602], [8.949, 2.898, 20.858], [2.786, 0.01, 17.861], [6.259, 9.726, 18.414], [3.459, 8.213, 16.99], [7.727, 1.793, 18.367], [7.245, 4.748, 17.76], [4.574, 6.375, 16.98], [6.221, 9.912, 20.648], [2.231, 6.402, 22.253], [4.997, 8.153, 18.99], [1.028, 6.352, 18.594], [8.683, 4.872, 16.294], [10.066, 1.15, 21.153], [9.102, 1.127, 17.209], [7.472, 9.903, 22.237], [10.039, 6.26, 17.256], [0.976, 9.903, 20.672], [2.313, 4.1, 15.108], [2.235, 4.679, 18.53], [2.231, 2.901, 22.253], [8.201, 6.848, 15.689], [10.064, 4.65, 21.155], [2.249, 8.06, 18.593], [7.472, 6.403, 22.24], [2.231, 9.902, 22.254], [8.948, 9.901, 20.856], [2.18, 2.588, 17.096], [10.492, 1.159, 18.878], [6.224, 2.901, 20.65], [0.811, 3.099, 18.502], [6.07, 1.214, 15.839], [10.372, 5.337, 14.964], [7.472, 2.899, 22.239], [3.379, 8.152, 22.669], [4.81, 4.655, 21.134], [3.256, 4.611, 16.79], [6.004, 6.344, 18.462], [0.976, 2.896, 20.671], [3.694, 2.904, 20.854], [9.061, 8.156, 17.107], [4.116, 1.128, 16.728], [9.768, 3.126, 17.08], [4.809, 8.156, 21.131], [4.812, 1.154, 21.133], [10.219, 8.179, 18.961], [0.935, 8.154, 22.63], [8.618, 4.649, 22.671], [0.092, 7.863, 15.4], [10.065, 8.152, 21.155], [5.046, 4.652, 19.107], [7.927, 9.931, 17.241], [2.407, 9.113, 15.546], [0.936, 1.154, 22.63], [8.622, 1.149, 22.672], [10.292, 4.696, 19.148], [8.949, 6.402, 20.861], [3.378, 4.654, 22.668], [4.984, 9.609, 16.867], [0.774, 9.293, 15.459], [0.574, 0.051, 14.492], [4.731, 3.139, 17.001], [1.996, 2.485, 15.428], [2.028, 6.42, 16.625], [0.617, 6.453, 15.892], [9.342, 7.08, 14.144], [8.503, 7.197, 11.083], [6.656, 2.274, 13.47], [2.405, 10.386, 14.415], [7.43, 7.769, 18.284], [0.814, 4.171, 14.432], [5.901, 4.622, 12.507], [8.664, 1.223, 15.049], [7.108, 8.063, 12.024], [5.305, 7.933, 11.721], [0.469, 2.585, 14.753]]}, "structure_after_r2SCAN": {"cell_angstrom": [10.5, 10.5, 28.0], "elements": "Si Si Si O O Si O Si O O O O O Si O Si O Si O O O Si O O Si O O O O O Si Si Si O Si Si O Si O O O O Si O Si O O O O O Si Si O O O Si Si O O O Si O O Si O O O O O O O O Hf O O O Hf O O O O O O O O O O O Hf Hf O O O O Hf O Hf Hf Hf Hf Hf O O O O Hf O Hf O Hf Hf O O O O Hf O O Hf O Hf Hf Hf O O Hf Hf O Hf Hf O O O O Hf O O O O O O O O O Be O O Be O Be Ga Be O Be O Be O O O Ga O", "tags": "10000010011110101010001000001111110011000001101000111111111011110110100012221221221222211111122111212121121212221121112221122111221221211122122111111111111111111", "positions_angstrom": [[4.274, 5.449, 12.116], [4.351, 6.326, 8.91], [2.448, 8.462, 8.062], [2.838, 4.144, 6.221], [7.627, 9.33, 5.364], [5.653, 1.527, 7.811], [5.146, 0.783, 9.138], [7.677, 0.293, 6.058], [6.146, 0.677, 6.492], [0.376, 4.267, 12.668], [9.126, 6.287, 12.33], [4.234, 6.155, 10.576], [9.938, 9.861, 16.801], [7.079, 5.138, 6.164], [9.367, 1.56, 12.552], [1.261, 4.443, 6.471], [1.714, 3.662, 10.396], [0.442, 7.311, 6.412], [4.548, 9.22, 10.706], [1.574, 8.473, 6.678], [0.241, 3.421, 5.67], [9.214, 2.897, 5.986], [8.61, 8.801, 13.634], [8.537, 1.519, 5.327], [8.112, 7.9, 5.994], [5.745, 7.101, 8.752], [7.882, 7.853, 7.615], [10.353, 6.924, 7.863], [9.734, 4.35, 10.326], [0.456, 0.112, 11.217], [0.197, 7.459, 9.412], [9.435, 0.628, 11.187], [9.425, 4.73, 11.863], [0.971, 6.16, 10.077], [7.291, 6.694, 8.604], [4.309, 4.074, 6.9], [4.335, 6.834, 12.944], [9.756, 1.284, 14.072], [3.362, 9.729, 8.409], [4.557, 2.524, 7.212], [8.149, 4.062, 5.602], [8.451, 0.153, 7.476], [8.473, 1.536, 8.344], [9.571, 8.042, 10.349], [3.993, 10.356, 9.742], [7.405, 5.312, 7.756], [1.402, 8.52, 9.284], [3.285, 7.091, 7.976], [7.002, 2.208, 8.414], [9.685, 7.836, 5.559], [7.511, 9.321, 12.612], [6.779, 3.778, 13.17], [7.775, 6.319, 10.053], [3.025, 4.504, 12.45], [2.479, 1.218, 15.089], [1.925, 0.545, 11.795], [6.547, 1.045, 14.347], [9.137, 1.373, 9.806], [2.438, 10.085, 12.942], [4.376, 4.826, 8.334], [1.785, 3.587, 11.988], [8.155, 3.896, 12.345], [1.812, 2.07, 12.459], [0.688, 4.642, 9.622], [0.984, 4.418, 8.091], [2.917, 0.741, 10.54], [6.432, 10.171, 13.499], [9.368, 2.627, 7.584], [8.157, 10.173, 11.416], [7.318, 6.586, 5.429], [1.026, 5.926, 5.834], [5.529, 4.662, 5.974], [0.612, 9.815, 18.48], [3.097, 6.394, 20.736], [5.584, 1.148, 22.496], [3.097, 9.894, 20.738], [5.615, 3.004, 18.37], [5.626, 6.395, 20.539], [0.379, 6.39, 20.56], [7.115, 4.224, 14.696], [5.583, 4.646, 22.493], [2.785, 1.141, 22.556], [4.666, 1.08, 18.695], [8.024, 8.142, 22.559], [0.339, 4.641, 22.516], [5.584, 8.151, 22.489], [8.354, 2.888, 20.744], [2.278, -0.04, 17.766], [5.725, 9.68, 18.311], [2.935, 8.191, 16.936], [7.191, 1.821, 18.237], [6.701, 4.743, 17.65], [4.054, 6.352, 16.885], [5.626, 9.902, 20.535], [1.636, 6.392, 22.139], [4.425, 8.13, 18.88], [0.478, 6.337, 18.495], [8.188, 4.854, 16.198], [9.471, 1.139, 21.039], [8.562, 1.12, 17.09], [6.877, 9.893, 22.124], [9.501, 6.253, 17.167], [0.381, 9.893, 20.558], [1.874, 4.066, 15.059], [1.667, 4.667, 18.471], [1.636, 2.89, 22.139], [7.718, 6.822, 15.541], [9.468, 4.639, 21.042], [1.676, 8.049, 18.507], [6.877, 6.392, 22.126], [1.636, 9.892, 22.14], [8.353, 9.89, 20.742], [1.656, 2.588, 17.06], [9.924, 1.142, 18.77], [5.628, 2.891, 20.536], [0.244, 3.095, 18.4], [5.61, 1.16, 15.628], [9.921, 5.284, 14.904], [6.876, 2.889, 22.125], [2.784, 8.142, 22.555], [4.215, 4.644, 21.02], [2.754, 4.581, 16.754], [5.465, 6.312, 18.344], [0.381, 2.886, 20.557], [3.099, 2.893, 20.74], [8.531, 8.151, 16.967], [3.674, 1.067, 16.613], [9.232, 3.112, 16.969], [4.214, 8.146, 21.018], [4.216, 1.144, 21.019], [9.645, 8.186, 18.85], [0.34, 8.143, 22.516], [8.023, 4.639, 22.557], [-0.368, 7.824, 15.348], [9.47, 8.142, 21.041], [4.456, 4.637, 18.981], [7.407, 9.927, 17.182], [1.916, 9.075, 15.487], [0.34, 1.143, 22.516], [8.026, 1.138, 22.558], [9.705, 4.685, 19.042], [8.354, 6.391, 20.747], [2.783, 4.643, 22.554], [4.495, 9.574, 16.754], [0.299, 9.256, 15.37], [0.178, 0.005, 14.392], [4.24, 3.086, 16.875], [1.52, 2.464, 15.406], [1.513, 6.378, 16.571], [0.12, 6.409, 15.827], [8.932, 7.062, 14.04], [8.469, 7.213, 11.019], [6.356, 2.222, 13.266], [1.952, 10.357, 14.36], [6.868, 7.751, 18.128], [0.391, 4.139, 14.366], [5.619, 4.6, 12.409], [8.235, 1.157, 14.925], [6.885, 7.997, 11.91], [5.072, 7.887, 11.672], [0.027, 2.55, 14.719]]}, "run_times": ["melt and quench of 2 cells with the learned potential PET-MAD, 64 runs (161 atoms): 1,880 to 5,848 s each on 4 vCPUs (AMD EPYC, Intel Xeon).", "r²SCAN relaxation, 127 runs (161 atoms): 128 to 845 s each on 16 vCPUs (AMD EPYC, Intel Xeon).", "HSE06 single point, 4 runs (161 atoms): 317 to 617 s each on 16 vCPUs (AMD EPYC)."]}